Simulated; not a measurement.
{"film": "amorphous InGaZnO₄ of low density (5.24 g/cm³)", "defect": "a proton", "series": "Protons in whole cells of amorphous In–Ga–Zn oxides, from film to film", "method": "Plane-wave PAW DFT in our DFT code, at the one k-point (¼, ¼, ¼) and at the film's own fixed lattice. r²SCAN found the structures, with the middle of a smooth cutoff at 330 eV in the searches and then at 540 eV. HSE06, DD-PBE0 and HISS are single points at those structures, at 510 eV. DD-PBE0 has 1/ε∞ = 0.307 of exact exchange, by the film's calculated ε∞, and HISS is a double range-separated hybrid. An even number of electrons was relaxed without spin, and then tested for a lower magnetic state in r²SCAN, but not in the hybrids. \"HSE06, relaxed\" has each structure converged again in HSE06. The search alone was at the k-point (½, ½, ½). A site is named by the metals about its O in the perfect film. The proton was relaxed from three starts on every O, and from more on the lower ones, with no anneal of the film. The hydride was relaxed in holes throughout the cell, and again about the lowest. A minimum or a hop wasn't kept if its atoms that move over 0.5 Å are 20 or more, and form a chain across the cell, and so join their own images. A glass can relax for good when it's disturbed. So at low or limiting minima the defect was undone and the film relaxed, and any gain of over 0.05 eV was added back there, and at each minimum that is nearer to that film than to the first. That test can miss a gain, so a low site may still owe some of its depth to one. It can also find a gain that a form hadn't taken, which puts that form too high. At −1, H was also searched throughout the cell as a hydroxyl beside two electrons that metals trap, mostly by drawing two metals together as the O between them made way. That search was at (¼, ¼, ¼), and passed over any form whose undoing left the glass itself lower. Each such form has its own correction for images. It had no hops, so how fast it arises is unknown. Hops between those minima were then tried in rounds, the likeliest to carry the flow first, by nudged elastic bands or from guessed saddles, and each saddle was converged and relaxed down both sides. It gets the lesser of their gains, and lies no lower than either. A converged elastic band also joins its own ends, at its top, and a low one that failed to was run longer, with twice the images. A band can step over a narrow saddle or a gain, or pass through a minimum or a hop that spans the cell, and so may join its ends too low. The search paired only minima whose O lie within 3.5 Å in the perfect film, and tried at most two hops between two O. But the film can shift two O together, so a last stage also allowed pairs whose O lie further apart, and any hop that was guessed to be low. It tried those that were likely to lower the way across, in up to six rounds. The long-range barrier is the top of the lowest way that was found from a site to its own periodic image, over the cell's lowest site, without the zero-point energy. The diffusivity D is that of one defect in equilibrium on the whole periodic network, as the mean of three axes. The search aims at the lowest way in any direction, so D is often that of one channel, which repeats from cell to cell. Rates are from harmonic transition-state theory with quantum modes and no thermal expansion, times Skodje and Truhlar's tunnelling factor for a parabolic barrier. A prefactor is one saddle's rate divided by exp(−barrier/kT), so it includes the zero-point energy, which the barrier leaves out. Every method's rate has r²SCAN's prefactor, in which any other mode within 15 cm⁻¹ of zero counts as 15. The modes are the whole cell's, at the search's settings. A site's share of the time includes its vibrations' free energy, and a rate from the lowest site counts only for that site's share. Only the sites and saddles that matter most were converged at 540 eV, and have their own hybrids and modes. The rest keep the search's energies, moved as those moved on average, though a hybrid can reorder them by a few tenths of an eV. A linear fit of ours, of the hybrids' energies to interatomic distances, then picked any further minima of charge +1 that a hybrid might put under the lowest, and up to three of those were converged too. One was passed over if it lay in another relaxed film, or if its own or a neighbour's undoing showed a gain in r²SCAN, or by that fit one of over half its depth in a hybrid. No value is the fit's. It also picked saddles to converge, where their assumed heights made a hybrid's way across seem too low or too high. A step's free energy is never taken as lower than that of either end. Where unconverged minima more than halved D in that way, the weightiest were converged too. A missed hop would make D too low, and a missed deeper site too high. A real film also has rarer and deeper sites than one cell, and other defects that trap, so fewer defects should move more slowly there. A formation energy has the Fermi level at the same method's conduction edge, with the atoms at rest, counts O from ½O₂ and H from ½H₂, and has Kumagai and Oba's correction for a charge's images, as the mean over the cell's converged structures at that charge. The level is the Fermi level at which the lowest forms that were found at the two charges tie, wherever they lie in the cell. It's counted from that edge, so one in the gap is negative. D at the edge is for the Fermi level at the conduction edge, if the proton freely becomes the cell's lowest hydride or, where that was searched, its lowest hydroxyl beside two trapped electrons, which are assumed not to move. It counts H's own three modes in each. A hydride can in fact hop, which may raise it by several decades where the (+1/−1) level is in the gap, while a lower form at −1 would lower it. In, Ga and Zn count as bonded to O within 2.65, 2.35 and 2.5 Å, and to H within 2.45, 2.2 and 2.25. A bond to O is broken or made if it passes that by 0.15 Å on both sides.", "film's_making": "The film is modelled by 8 cubic, periodic and stoichiometric cells of 168 atoms, with no surface and no hydrogen of their own. A learned potential cooled each from a melt, at 10 K/ps from 1,900 to 700 K, in a swollen box that it then released, which left it less dense, with wider voids. r²SCAN relaxed the cells to zero pressure, though a cube keeps a shear stress of about 1 GPa, and aged them: it put a vacancy (neutral, and +2) or a proton at each O, or a hydride beside each metal atom, relaxed, undid that and relaxed again, and kept any form that was over 0.04 eV lower with no O–O or metal–metal bond. A wider search can still find lower ones. A sputtered or ALD film isn't made so, and its structure may differ.", "known_errors": "In six cells of different compositions, r²SCAN's search went on with more starts at every O and about 70% more hops, but within its limits on which minima it pairs. That moved the barrier by at most 0.04 eV (3%), and D at 300 °C by at most 0.4 of a decade. An anneal by a learned potential, of 32 ps at up to 900 K, then led to a deeper site in two, by 0.12 and 0.18 eV (9 and 15% of the barrier, and about a decade in D), or in all six, by up to 0.5, if changes that span the cell count. In 14 cells the lowest site and the two weightiest saddles were converged again in a cell eight times as large, in r²SCAN at the lower cutoff and with no new search. The heights of 27 saddles moved by 0.12 eV (root mean square; 9% of the mean barrier), and by up to 0.3, while 1 didn't converge. None of those cells was of lowered density. Some of a site's depth in a hybrid may be a gain of the film's that r²SCAN lacks. The remaining tests were of single hops in such films. At the full cutoff and with opposite finite differences, 12 hops' r²SCAN prefactors moved by 0.08 of a decade (root mean square; 20%), but the harmonic approximation itself wasn't tested. At the same structures, 31 r²SCAN barriers differed in VASP by 0.05 eV (root mean square; 6%). Against the RPA at the same structures, 36 barriers of defects with H were on average 12% lower in r²SCAN, and 7 to 8% in HSE06 and DD-PBE0, while HISS's scattered by 12%. For 24 of bare vacancies, the root mean square difference was 5% in HSE06 and DD-PBE0, 10% in r²SCAN and 14% in HISS.", "lab_check": "For H⁺ in crystalline In₂O₃, HSE06's diffusivity at 450 °C was 6 times the measured one, within our bar of 30 times, but its activation energy was 44% (0.21 eV) too high, which misses our bar of 25%. In amorphous InGaZnO₄, HSE06's diffusivity (a geometric mean of eight cells) was off from four measured ones by a factor of 12 (from the logarithms' root mean square), within the bar of 30, being about 12 times too low at 100 °C and 19 times too high at 400. Its activation energy was 54% (0.44 eV) over the slope through those four, which misses the bar of 25%, and the other methods' were 46 to 68% over. The search was widened after the first comparison, in which HSE06 had a factor of 14 and 61%. The four are from one study, by way of a later paper's figure, of films rich in H whose ratio we took to be 1:1:1, and don't lie on one line: deuterium's slope up to 200 °C is 0.89 eV, and H's from 300 °C is 1.29. In crystalline ZnO, where we set no bar as measured slopes disagree, HSE06's diffusivity at 300 °C was about 85 times two measured ones, which traps may lower. Models of films' anneals and transistors' drift that were built on like calculations have missed their tests against measurements.", "cell": {"name": "cell 8", "atoms": "In24 Ga24 Zn24 O96", "side_Å": 13.34, "film's_density_g/cm³": 5.24, "defects_per_cm³": "4e+20"}, "search": "432 relaxations and 421 tried hops (61 of them in the last stage) gave 417 minima and 353 saddles that were kept. Of those, 7 sites and 17 tops were converged at 540 eV and kept, which in r²SCAN at 300 °C have 98% of the defect's time and 97% of the resistance. The main ones are given.", "lowest_sites": [{"site": "O 135 (Zn3)", "hydrogen": [{"nearest_O_Å": 0.968, "next_O_Å": 2.33, "between_those_O_Å": 3.29, "nearest_O's_metals": "Zn at 1.91 Å (3 O), Zn at 1.95 Å (4 O)", "Bader_charge_e": 0.6}], "film's_change": {"furthest_move": "Zn by 2.45 Å", "move_over_0.5_Å": "3 Zn and 7 O", "bonds_broken": "1 In–O and 4 Zn–O", "bonds_made": "1 In–O, 2 Ga–O and 1 Zn–O"}, "over_the_lowest_eV": {"r²SCAN": 0.0, "HSE06": 0.0, "DD-PBE0": 0.0, "HISS": 0.0, "HSE06, relaxed": 0.0}, "share_of_the_defect's_time_in_r²SCAN": {"100 °C": "88%", "400 °C": "68%"}}, {"site": "O 135 (Zn3)", "hydrogen": [{"nearest_O_Å": 0.967, "next_O_Å": 2.89, "between_those_O_Å": 3.74, "nearest_O's_metals": "Zn at 2.03 Å (4 O), Zn at 2.08 Å (4 O), Zn at 2.11 Å (4 O)", "Bader_charge_e": 0.6}], "film's_change": {"furthest_move": "O by 0.75 Å", "move_over_0.5_Å": "3 O and 3 Zn", "bonds_broken": "1 In–O and 2 Zn–O", "bonds_made": "1 In–O and 2 Ga–O"}, "over_the_lowest_eV": {"r²SCAN": 0.09, "HSE06": 0.12, "DD-PBE0": 0.1, "HISS": 0.11, "HSE06, relaxed": 0.11}, "share_of_the_defect's_time_in_r²SCAN": {"100 °C": "0%", "400 °C": "1%"}}], "lowest_way_across_in_r²SCAN": {"steps": 18, "sites": "O 120 (In2Zn), O 88 (In2Ga), O 104 (In2Ga), O 95 (In2Zn), O 124 (In2Zn), O 86 (In2Zn), O 120 (In2Zn)"}, "limiting_steps": [{"step": "the film rearranges about the defect", "top": "a saddle", "sites": ["In2Zn"], "H_moves_Å": 0.27, "film's_change": {"furthest_move": "O by 1.35 Å", "move_over_0.5_Å": "2 O", "bonds_broken": "2 In–O", "bonds_made": "2 In–O"}, "hydrogen": [{"nearest_O_Å": 0.971, "next_O_Å": 2.36, "between_those_O_Å": 2.87, "nearest_O's_metals": "Zn at 2.08 Å (4 O), In at 2.23 Å (5 O), In at 2.27 Å (6 O)", "Bader_charge_e": 0.59}], "atoms_within_3.5_Å_of_the_moving_H_xyz": "H 0.00 0.00 0.00; O -0.25 0.89 -0.29; O 1.45 0.05 1.87; In 1.32 1.94 0.96; Zn -2.06 1.55 0.48; In -0.20 0.91 -2.52; O 0.18 -2.82 -0.87; O 1.09 -0.68 -2.75; O 2.92 1.03 -0.05; O -3.07 -0.16 0.39; O -1.85 -0.58 -2.50; Ga 3.13 -0.60 0.99; Zn 0.41 -0.61 3.39", "imaginary_wavenumber_cm⁻¹": 95, "over_the_lowest_site_eV": {"r²SCAN": 1.15, "HSE06": 1.23, "DD-PBE0": 1.23, "HISS": 1.29, "HSE06, relaxed": 1.22}, "prefactor_from_r²SCAN's_lowest_site_THz": {"100 °C": 0.43, "200 °C": 0.45, "300 °C": 0.46, "400 °C": 0.47}, "share_of_the_network's_resistance_in_r²SCAN": {"100 °C": "64%", "400 °C": "68%"}}, {"step": "the film rearranges about the defect", "top": "a saddle", "sites": ["In2Zn"], "H_moves_Å": 1.26, "film's_change": {"furthest_move": "In by 1.37 Å", "move_over_0.5_Å": "1 In, 2 O and 1 Zn", "bonds_broken": "1 In–O and 1 Zn–O", "bonds_made": "1 In–O and 2 Zn–O"}, "hydrogen": [{"nearest_O_Å": 0.971, "next_O_Å": 2.38, "between_those_O_Å": 2.86, "nearest_O's_metals": "In at 2.18 Å (5 O), Zn at 2.30 Å (4 O), In at 2.45 Å (5 O)", "Bader_charge_e": 0.55}], "atoms_within_3.5_Å_of_the_moving_H_xyz": "H 0.00 0.00 0.00; O -0.50 -0.52 -0.65; O 1.37 -1.43 1.32; Zn 1.02 0.30 -2.17; O 0.45 1.76 1.78; In -2.56 -0.17 -0.05; O -1.47 -1.17 1.87; In -0.30 -2.58 0.67; In 0.48 -0.21 2.64; O 2.55 -0.54 -1.29; Ga 2.35 -1.97 -0.23; O 0.40 2.30 -2.26", "imaginary_wavenumber_cm⁻¹": 52, "over_the_lowest_site_eV": {"r²SCAN": 1.29, "HSE06": 1.38, "DD-PBE0": 1.46, "HISS": 1.63, "HSE06, relaxed": 1.39}, "prefactor_from_r²SCAN's_lowest_site_THz": {"100 °C": 62.0, "200 °C": 49.0, "300 °C": 43.0, "400 °C": 40.0}, "share_of_the_network's_resistance_in_r²SCAN": {"100 °C": "29%", "400 °C": "8%"}, "sets_the_barrier_in": ["HSE06", "DD-PBE0", "HISS", "HSE06, relaxed"], "notes": ["Here or in a minimum beside it the film itself has relaxed for good, for which 0.09 eV, from the search, was added to every method's energy."]}, {"step": "the proton moves to another O", "top": "a saddle", "sites": ["In2Zn", "In2Zn"], "H_moves_Å": 0.99, "film's_change": {"furthest_move": "Zn by 0.53 Å", "move_over_0.5_Å": "1 Zn", "bonds_made": "1 Zn–O"}, "hydrogen": [{"nearest_O_Å": 1.182, "next_O_Å": 1.28, "between_those_O_Å": 2.39, "nearest_O's_metals": "Zn at 2.00 Å (4 O), In at 2.16 Å (5 O), In at 2.22 Å (6 O)", "Bader_charge_e": 0.62}], "atoms_within_3.5_Å_of_the_moving_H_xyz": "H 0.00 0.00 0.00; O -0.56 0.81 -0.65; O 0.81 -0.34 0.93; In 0.99 1.92 0.49; Zn -2.32 1.44 0.06; Ga 2.73 -0.64 0.52; O 2.63 1.03 -0.41; Zn 0.31 -0.72 2.79; In -0.49 0.83 -2.81; O -0.17 -2.92 -1.32; O 0.79 -0.76 -3.14; O -0.21 2.74 1.96; O 2.73 -1.87 -0.91; O -3.44 -0.22 -0.01", "imaginary_wavenumber_cm⁻¹": 940, "over_the_lowest_site_eV": {"r²SCAN": 1.18, "HSE06": 1.2, "DD-PBE0": 1.22, "HISS": 1.29, "HSE06, relaxed": 1.22}, "prefactor_from_r²SCAN's_lowest_site_THz": {"100 °C": 18.0, "200 °C": 8.8, "300 °C": 5.4, "400 °C": 3.9}, "share_of_the_network's_resistance_in_r²SCAN": {"100 °C": "3%", "400 °C": "12%"}}, {"step": "the film rearranges about the defect", "top": "a saddle", "sites": ["In2Zn"], "H_moves_Å": 1.14, "film's_change": {"furthest_move": "In by 1.30 Å", "move_over_0.5_Å": "1 In and 2 O", "bonds_broken": "2 In–O and 1 Zn–O", "bonds_made": "1 In–O and 1 Zn–O"}, "hydrogen": [{"nearest_O_Å": 0.971, "next_O_Å": 2.46, "between_those_O_Å": 2.7, "nearest_O's_metals": "Zn at 2.17 Å (4 O), In at 2.29 Å (6 O), In at 2.48 Å (5 O)", "Bader_charge_e": 0.55}], "atoms_within_3.5_Å_of_the_moving_H_xyz": "H 0.00 0.00 0.00; O -0.39 -0.57 -0.68; Zn 1.05 0.14 -2.15; O -1.08 -1.22 1.85; O 0.62 1.67 1.71; O 1.67 -1.52 1.25; In -2.56 -0.36 -0.01; In -0.04 -2.65 0.62; In 0.81 -0.29 2.59; O 2.70 -0.61 -1.39; O 0.56 2.21 -2.33; Ga 2.59 -2.04 -0.33; O -2.99 1.41 0.89; O -2.82 1.00 -1.78", "imaginary_wavenumber_cm⁻¹": 52, "over_the_lowest_site_eV": {"r²SCAN": 1.25, "HSE06": 1.38, "DD-PBE0": 1.48, "HISS": 1.7, "HSE06, relaxed": 1.4}, "prefactor_from_r²SCAN's_lowest_site_THz": {"100 °C": 16.0, "200 °C": 12.0, "300 °C": 9.9, "400 °C": 8.9}, "share_of_the_network's_resistance_in_r²SCAN": {"100 °C": "1%", "400 °C": "0%"}, "sets_the_barrier_in": ["r²SCAN"], "notes": ["Here or in a minimum beside it the film itself has relaxed for good, for which 0.09 eV, from the search, was added to every method's energy."]}], "long-range_barrier_eV": {"r²SCAN": 1.25, "HSE06": 1.38, "DD-PBE0": 1.46, "HISS": 1.63, "HSE06, relaxed": 1.39}, "its_range_across_methods": {"eV": 0.38, "percent_of_their_mean": 27}, "that_barrier_plus_the_lowest_site's_formation_energy_eV": {"r²SCAN": -0.04, "HSE06": 0.29, "DD-PBE0": 0.89, "HISS": 0.88, "HSE06, relaxed": 0.33}, "level_(+1/−1)_between_the_lowest_forms,_with_H⁻_alone_at_−1,_from_the_conduction_edge_eV": {"r²SCAN": 0.98, "HSE06": 0.83, "DD-PBE0": 0.32, "HISS": 0.51, "HSE06, relaxed": 0.79}, "that_level_with_the_lower_of_H⁻_and_a_hydroxyl_beside_two_trapped_electrons_eV": {"r²SCAN": 0.75, "HSE06": 0.62, "DD-PBE0": 0.14, "HISS": 0.37, "HSE06, relaxed": 0.58}, "methods_agree_on_that_one's_sign": true, "diffusivity": {"100 °C": {"log10_of_D_in_cm²/s": {"r²SCAN": -18.4, "HSE06": -19.4, "DD-PBE0": -20.2, "HISS": -22.4, "HSE06, relaxed": -19.4}, "range_in_decades": 4.0, "log10_of_D_at_the_edge": "the same", "proton's_over_deuteron's_in_r²SCAN": 1.0}, "200 °C": {"log10_of_D_in_cm²/s": {"r²SCAN": -15.1, "HSE06": -15.9, "DD-PBE0": -16.3, "HISS": -17.9, "HSE06, relaxed": -15.8}, "range_in_decades": 2.8, "log10_of_D_at_the_edge": "the same", "proton's_over_deuteron's_in_r²SCAN": 1.1}, "300 °C": {"log10_of_D_in_cm²/s": {"r²SCAN": -13.0, "HSE06": -13.6, "DD-PBE0": -13.8, "HISS": -15.0, "HSE06, relaxed": -13.5}, "range_in_decades": 2.0, "log10_of_D_at_the_edge": "the same", "proton's_over_deuteron's_in_r²SCAN": 1.1}, "400 °C": {"log10_of_D_in_cm²/s": {"r²SCAN": -11.5, "HSE06": -11.9, "DD-PBE0": -12.1, "HISS": -13.0, "HSE06, relaxed": -11.9}, "range_in_decades": 1.5, "log10_of_D_at_the_edge": "the same", "proton's_over_deuteron's_in_r²SCAN": 1.2}}, "Arrhenius_fit_of_D": {"activation_energy_eV": {"r²SCAN": 1.16, "HSE06": 1.24, "DD-PBE0": 1.34, "HISS": 1.57, "HSE06, relaxed": 1.25}, "log10_of_D0_in_cm²/s": {"r²SCAN": -2.8, "HSE06": -2.6, "DD-PBE0": -2.0, "HISS": -1.2, "HSE06, relaxed": -2.6}}, "notes": ["The defect was undone at 106 minima of charge +1, and gains of up to 0.14 eV were added back at 34 of all 417.", "At 1 of these sites and saddles the modes failed, or didn't suit a minimum or a saddle, so the others' stand in.", "The last stage ended with some hops still worth trying."], "run_times": ["rough r²SCAN relaxations of a search, in our DFT code, 82 runs (168 atoms): 52 to 346 s each on 4 vCPUs (AMD EPYC, Intel Xeon).", "rough r²SCAN searches for saddles, from guesses or nudged elastic bands, with their descents, in our DFT code, 120 runs (169 atoms): 640 to 8,217 s each on 4 vCPUs (AMD EPYC, Intel Xeon).", "rough r²SCAN nudged elastic bands with twice the images, and their saddles and descents, in our DFT code, 3 runs (169 atoms): 476 to 1,297 s each on 8 vCPUs (AMD EPYC).", "rough r²SCAN searches for saddles, from guesses or nudged elastic bands, with their descents, in our DFT code, 61 runs (169 atoms): 81 to 1,378 s each on 8 vCPUs (AMD EPYC, Intel Xeon).", "rough r²SCAN relaxations of a search, in our DFT code, 30 runs (168 atoms): 30 to 254 s each on 8 vCPUs (AMD EPYC, Intel Xeon).", "r²SCAN relaxation and single point, in our DFT code, 7 runs (169 atoms): 13 to 21 s each on one H200.", "single points in HSE06, DD-PBE0, HISS, with the search for lower states, in our DFT code, 19 runs (169 atoms): 39 to 62 s each on one H200.", "HSE06 relaxation and single point, in our DFT code, 7 runs (169 atoms): 22 to 33 s each on one H200.", "the whole cell's rough r²SCAN force constants, by finite differences, in our DFT code, 19 runs (169 atoms): 130 to 175 s each on one H200.", "r²SCAN saddle search and single point, in our DFT code, 12 runs (169 atoms): 14 to 23 s each on one H200.", "HSE06 saddle search and single point, in our DFT code, 12 runs (169 atoms): 28 to 92 s each on one H200.", "the molecule H₂ in each method, in our DFT code (2 atoms): 47 s on one H200.", "r²SCAN saddle search and single point, in our DFT code, 5 runs (169 atoms): 245 to 410 s each on 8 vCPUs (AMD EPYC, Intel Xeon).", "single points in HSE06, DD-PBE0, HISS, with the search for lower states, in our DFT code, 5 runs (169 atoms): 41 to 52 s each on one H100.", "HSE06 saddle search and single point, in our DFT code, 5 runs (169 atoms): 32 to 71 s each on one H100.", "the whole cell's rough r²SCAN force constants, by finite differences, in our DFT code, 5 runs (169 atoms): 138 to 222 s each on one H100."]}